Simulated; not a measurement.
{"formula": "GdAlO3", "space_group": "Pnma", "property": "the electronic and static permittivities, Born charges and optical vibrations at Γ", "method": {"name": "the dielectric response, starting from the crystal as relaxed in RPBE", "program": "our DFT code", "run_in": "RPBE", "as_run": ["Our DFT code calculated the response to a field and the vibrations at Γ by perturbation theory in RPBE, for the relaxed crystal, in its magnetic order."], "by_quantity": ["birefringence: RPBE, of the electrons alone, at long wavelengths; in size", "refractive index: RPBE, of the electrons alone, at long wavelengths"], "in_general": "Perturbation theory gives the electronic permittivity and, except in most magnets, the Born charges. Where it can't take the ground state's functional, another stands in. Harmonic vibrations give the ions' part. Against measurements, r²SCAN's electronic permittivity was typically 5% off (HSE06's 2%), at worst 31% high or 66% low, and the top frequency 3%. Across 120 crystals, r²SCAN's static permittivity was typically 4% off below 20, and 21% above. Our DFT code gives the electrons' response and force constants. A repeat uses VASP. Our own scripts take slopes where runs give only forces or Berry phases, impose symmetry and sum rules, find the modes, and apply Gonze and Lee's formulas."}, "notes": ["Our DFT code calculated the response to a field and the vibrations at Γ by perturbation theory in RPBE, for the relaxed crystal, in its magnetic order."], "structure": {"cell": {"a": 5.426, "b": 7.575, "c": 5.321}, "sites": [["Gd", "4c", 0.0458, 0.25, 0.4892], ["Al", "4a", 0, 0, 0], ["O", "4c", 0.4805, 0.25, 0.5798], ["O", "8d", 0.2108, 0.5424, 0.7115]], "relaxed_in": "RPBE", "starting_structure": "a measured one from the Crystallography Open Database"}, "values": {"electronic_permittivity": 4.48, "static_permittivity": 22.8, "refractive_index": 2.117, "birefringence": 0.032, "lowest_optical_vibration_at_Γ_in_cm⁻¹": 88, "highest_vibration_at_Γ_without_the_longitudinal_shift_in_cm⁻¹": 679, "highest_vibration_at_Γ_with_the_longitudinal_shift_in_cm⁻¹": 679}, "notes_on_the_results": {"notes": ["Electronic permittivity ε∞, with the ions held: 4.48 along a, 4.41 along b and 4.55 along c, with a mean of 4.48. Well below the gap and above the vibrations, the mean gives a refractive index of 2.117, and the birefringence is 0.032.", "Born charges in e, as means over directions: Gd +4.10, Al +3.02, O1 −2.38 (principal values −2.68, −2.40 and −2.07), O2 −2.37.", "Static permittivity, with the ions free and the cell held: 22.5 along a, 22.2 along b and 23.5 along c, with a mean of 22.8. Of the 18.3 that the ions add to the mean, 4.17 comes from the vibration at 183 cm⁻¹ (kinetic energy 53% O, 31% Gd and 16% Al), 4.04 from that at 178 cm⁻¹ (56% O, 29% Gd and 15% Al) and 3.70 from that at 189 cm⁻¹ (49% O, 33% Gd and 18% Al). The lowest vibration that adds 0.1 or more is at 115 cm⁻¹ (90% Gd), and adds 0.25. The polar vibrations' mean frequency, weighted by what each adds and taken over inverse squares, is 208 cm⁻¹.", "Optical vibrations at Γ, without the longitudinal shift, run from 88 to 679 cm⁻¹, and number 57. The lowest one's kinetic energy is 96% Gd, and the highest one's 100% O. With the field that a long polar wave brings, the highest frequency in any direction is 679 cm⁻¹."]}, "run_times": {"this_calculation": ["Our DFT code, RPBE DFPT Γ-point phonons, permittivity and Born charges with their ground state (20 atoms, 36 k-points, 144-point k-mesh for the field's response in a reduced basis, spin-polarised): 3.8 min on 16 vCPUs (AMD EPYC)."]}}